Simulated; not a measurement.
{"formula": "SrCaP2", "space_group": "P-62m", "property": "large polarons", "method": {"name": "r²SCAN+rVV10, by Fröhlich's model and Feynman's solution of it, from the band masses, the Born charges and the vibrations at Γ, with the response to a field in r²SCAN", "program": "dft", "known_error": "In our tests on six simple semiconductors and halides, the electrons' coupling lay within 20% of the value that follows from measurements in five (listed by Devreese, arXiv:cond-mat/0004497) and was half of it in CuCl (whose measured phonon we took from memory), and holes, edges of d or f bands and compounds of Pb, Bi or Po weren't tested."}, "notes": ["Masses are in electron masses, at the polar phonons' energy from each band edge, and α is the Fröhlich coupling. The model leaves out short-range forces, which can trap a carrier whatever its α."], "caution": "Some of these results are doubtful; see the notes after them.", "structure": {"cell": {"a": 7.794, "c": 5.924}, "sites": [["Sr", "3f", 0.3618, 0, 0], ["Ca", "3g", 0.6927, 0, 0.5], ["P", "2e", 0, 0, 0.194], ["P", "4h", "1/3", "2/3", 0.3093]], "relaxed_in": "r²SCAN+rVV10", "starting_structure": "a calculated one, made by putting other elements into a structure from the Materials Project or the Crystallography Open Database and relaxing it with the learned potential PET-OMat"}, "values": {"electron_frohlich_coupling": 0.85, "electron_polaron_binding_meV": 30, "electron_polaron_mass_m_e": 0.46, "hole_frohlich_coupling": 0.871, "hole_polaron_binding_meV": 31, "hole_polaron_mass_m_e": 0.66, "mean_longitudinal_polar_phonon_meV": 34}, "ground_state": {"method": "r²SCAN+rVV10", "program": "dft", "energy_above_hull_meV_per_atom": 0, "magnetic_order": "none"}, "notes_on_the_results": {"notes": ["ε∞ is 6.88 and ε₀ is 11.2, and 1/ε∞ − 1/ε₀, as a mean over directions, is 0.0571. The longitudinal polar modes that screen most lie between 28 and 38 meV.", "Electrons, at A: the conductivity mass is 0.37, and α uses ⟨√m⟩² = 0.53. Summed over the polar modes, α is 0.85, and with a mean phonon of 35 meV the length √(ħ/2mω) is 14.3 Å. The polaron is bound by 30.2 meV, and its mass is 0.46. With the band's anisotropy, the coupling is taken to add to the polaron's mass as α = 1.16 would in a round band. By direction and band, the masses run from about 0.15 to 1.4 or more, so one mass stands for them only roughly. Another valley at H, 0.14 eV further from the gap, is left out.", "Holes, at Γ: the conductivity mass is 0.56, and α uses ⟨√m⟩² = 0.58, over 2 bands. Summed over the polar modes, α is 0.87, and with a mean phonon of 35 meV the length √(ħ/2mω) is 13.8 Å. The polaron is bound by 30.5 meV, and its mass is 0.66.", "With so narrow a calculated gap, ε∞ and a light band's mass can be far off, and the polarons' values with them.", "The remaining notes are on the crystal's structure and ground state.", "At its size, the gap in r²SCAN+rVV10 is typically 20 to 40% too narrow, by our tests, and can be under half the real one."]}, "run_times": {"this_property": ["r²SCAN+rVV10 finite-difference Γ-point phonons with their ground state (12 atoms, 96 k-points): 50 s on 16 vCPUs (AMD EPYC).", "r²SCAN DFPT permittivity and Born charges with their ground state (12 atoms, 96 k-points, further k-points of its own for the field's response): 45 s on 16 vCPUs (AMD EPYC).", "r²SCAN+rVV10 single point with band energies, 2 runs (12 atoms, 96 k-points, bands at 42 k-points): 11 to 12 s each on 16 vCPUs (AMD EPYC).", "r²SCAN+rVV10 single point with band energies, 3 runs (12 atoms, 96 k-points): from 18 s (bands at 20 k-points) to 23 s (bands at 29 k-points) on 4 vCPUs (AMD EPYC), summing to 62 s.", "Together these used 36 vCPU-minutes."]}}